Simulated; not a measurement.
{"formula": "YThOsGa", "space_group": "Amm2", "property": "orbital make-up of the electronic states", "method": {"name": "r²SCAN, with Löwdin's projections of the states", "program": "our DFT code", "known_error": "In our tests on 61 crystals, our DFT code and VASP agreed within 0.05 eV on a centre and 1 point on a share nine times in ten, but another choice of orbitals often changes a share by 10 to 60% of itself, and typically moves a centre by 0.1 eV, or by 0.3 for an early metal's d and 0.7 for a metal's p."}, "notes": ["Our DFT code projects the states on free atoms' orbitals, made orthogonal by Löwdin's method, and our own script averages over energy, so counts and shares are approximate.", "A shell's centre is the mean energy of the middle 80% of its filled states, over all its element's atoms, and its marks are the means around their 10% and 90% points. Its count includes its share of the bonds, so a formally empty shell has one too.", "Energies are from the Fermi level, and states are counted down to −12 eV, or −17 for Y 4d, Th 6d, Ga 4s and Ga 4p. A shell may have gaps between its marks, so its centre is a mean and needn't be a level. Weight in a distant band can pull a mark far out, and the centre too.", "Densities of states are of both spins, and are converged to about 5%, except beside narrow peaks and in dips. Those at the Fermi level are averaged over about 0.1 eV, so beside a steep edge they take in its tail.", "The rest of the states lies in shells that aren't named, such as most elements' outer s, or in no orbital, as between the atoms. Most metals' empty p shells aren't projected on, so their neighbours' counts and shares take in part of that weight.", "The d shells of Y and Th are wide enough to take in part of the neighbours' states, so their weight in the filled states and at the Fermi level can be too high.", "The f shell of Th is empty in the free atom, so its count is mixed in from other states, and its weight in the filled states and at the Fermi level depends much on the projection.", "These states are calculated without spin–orbit coupling, which would split Os 5d, Th 5f and Th 6d."], "values": {"filled_shells": {"Y 4d": {"electrons_per_atom": 1.9, "centre_eV": -1.81, "lower_mark_eV": -5.3, "upper_mark_eV": -0.3}, "Th 6d": {"electrons_per_atom": 2.8, "centre_eV": -2.36, "lower_mark_eV": -4.8, "upper_mark_eV": -0.5}, "Th 5f": {"electrons_per_atom": 0.6, "centre_eV": -1.48, "lower_mark_eV": -3.0, "upper_mark_eV": -0.3}, "Os 5d": {"electrons_per_atom": 7.0, "centre_eV": -2.14, "lower_mark_eV": -3.4, "upper_mark_eV": -1.0}, "Ga 4s": {"electrons_per_atom": 1.1, "centre_eV": -6.61, "lower_mark_eV": -7.5, "upper_mark_eV": -3.2}, "Ga 4p": {"electrons_per_atom": 2.2, "centre_eV": -2.18, "lower_mark_eV": -4.1, "upper_mark_eV": -0.4}}, "states_at_the_fermi_level_per_eV_per_atom": 0.72, "mean_states_per_eV_per_atom_in_ranges_from_the_fermi_level": {"−1.5 to 0 eV": 0.78, "−0.3 to 0 eV": 0.55, "0 to 0.3 eV": 0.7, "0 to 1.5 eV": 0.75}, "shares_at_the_fermi_level_percent": {"Y 4d": 30, "Ga 4p": 18, "Th 6d": 17, "Os 5d": 16, "Th 5f": 9, "the rest": 11}, "states_at_the_fermi_level_per_eV_per_atom_of_its_element": {"Y 4d": 0.85, "Th 6d": 0.48, "Th 5f": 0.25, "Os 5d": 0.46, "Ga 4s": 0.014, "Ga 4p": 0.51}}, "structure": {"cell": {"a": 3.945, "b": 4.146, "c": 11.436}, "sites": [["Y", "2a", 0, 0, 0], ["Th", "2b", 0.5, 0, 0.2741], ["Os", "2a", 0, 0, 0.7288], ["Ga", "2b", 0.5, 0, 0.5721]], "relaxed_in": "r²SCAN", "starting_structure": "a calculated one from the Alexandria database"}, "ground_state": {"method": "r²SCAN", "program": "our DFT code", "energy_above_hull_meV_per_atom": 2, "magnetic_order": "none"}, "notes_on_the_results": {"notes": ["Within 1.5 eV of the Fermi level the density of states, per eV and atom and averaged over about 0.1 eV, is highest (0.99) at +1.10 eV. Within 1.5 eV of the Fermi level it is lowest (0.52) at −0.20 eV."]}, "run_times": {"this_property": ["Our DFT code, r²SCAN single point with density of states (4 atoms, 9×9×9 k-mesh, 17×17×17 k-mesh for the density of states): 34 s on 16 vCPUs (Intel Xeon)."]}}